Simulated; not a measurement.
{"formula": "MgZrN2", "space_group": "R-3m", "property": "point defect", "of": {"defect": "Nb on Zr's site"}, "method": {"name": "HSE06 supercell at one k-point, with the atoms held where r²SCAN left them after a search in PBEsol, and corrected for its size", "program": "VASP 6.6.1, with our DFT code for the band gap and the permittivities, and pydefect 0.10.1 for the correction"}, "notes": ["Charges from +1 to −3 were calculated, in a supercell of 60 atoms whose images lie 9.6 Å apart. There, at one mean-value k-point, away from Γ, VASP relaxed 18 defect structures with PBEsol, and then, with r²SCAN, the best at each charge that the defect held. A relaxation stops, often at its first step in the second functional, once it is predicted to gain under 4 meV more in the first or 8 meV in the second, and that gain is counted. One that runs out of steps may have up to 50 meV left. The size correction (after Kumagai and Oba) uses a static permittivity of 24 to 62 by axis.", "Where Nb has a partly filled d or f shell, its levels are less sure, since its structures and spins come from semilocal functionals, and a hybrid too can misplace such a shell.", "Only the nearest neighbours are listed, so longer bonds may be left out.", "A shallow level's depth isn't the hybrid's own, since the model takes its mass and permittivity from the study in r²SCAN.", "The remaining notes are on the crystal's structure and ground state.", "The gap in r²SCAN is typically 20 to 30% too narrow, by our tests."], "caution": "The crystal's structure or ground state is in some doubt; see the notes after the results.", "structure": {"cell": {"a": 3.214, "c": 15.383}, "sites": [["Mg", "3a", 0, 0, 0], ["Zr", "3b", 0, 0, 0.5], ["N", "6c", 0, 0, 0.2461]], "relaxed_in": "r²SCAN", "starting_structure": "a calculated one from the Alexandria database"}, "values": {"host_band_gap_eV": 2.04, "stable_charges": [1, 0], "transition_levels": [{"charges": "+1/0", "above_valence_band_eV": 2.04, "below_conduction_band_eV": 0.0, "kind": "shallow donor"}]}, "ground_state": {"method": "r²SCAN", "program": "our DFT code", "energy_above_hull_meV_per_atom": 11, "magnetic_order": "none"}, "notes_on_the_results": {"notes": ["VASP then ran HSE06 on two of the defect's structures and on the perfect cell, with the atoms held. Those are the states that were stable in r²SCAN or might become so, with any other spin that lay lowest in PBEsol but that neither of the two could hold, and the hybrid hasn't tested any other charge. The valence-band top is the perfect cell's highest level, moved by r²SCAN's step from its k-point to the true top, and the gap of 2.0 eV is HSE06's by our DFT code.", "As the Fermi level rises through the gap, the defect's charge goes from +1 to 0. (+1/0) is shallow: no deeper state of its electron was found, and a hydrogen-like model with a calculated band mass of 0.38 free-electron masses binds it by under 0.01 eV. No negative state was found to be stable in the gap.", "Counting from the valence-band top, the study from r²SCAN's energies, in the same gap, has (+1/0) shallow, under 0.01 eV from the conduction-band bottom by a hydrogen-like model.", "At a charge of +1, it has 6 N at 2.16 Å, where Zr had 6 N at 2.22 Å.", "The remaining notes are on the crystal's structure and ground state.", "The crystal lies 11 meV per atom above another structure of this formula, one from the Materials Project in space group I4_1/amd."], "on_the_method": {"known_error": "Twenty donors' levels were 0.13 eV from measured ones on average, but the eight deeper than 0.1 eV were 0.3 off and the worst 1.2."}}, "run_times": {"this_property": ["Our DFT code, r²SCAN single point (4 atoms, 196 k-points): 5 s on 4 vCPUs (AMD EPYC).", "Our DFT code, HSE06 single point with band energies (4 atoms, 432 k-points, bands at 2 k-points): 21 s on 16 vCPUs (AMD EPYC).", "Our DFT code, r²SCAN single point with band energies (4 atoms, 500 k-points, bands at 4 k-points): 5 s on 4 vCPUs (AMD EPYC).", "Our DFT code, r²SCAN DFPT Γ-point phonons, permittivity and Born charges with their ground state (4 atoms, 338 k-points, further k-points of its own for the field's response): 26 s on 4 vCPUs (AMD EPYC).", "pydefect, finite-size charge corrections, 28 runs: 2 to 3 s each on 4 vCPUs, summing to 59 s.", "Its runs, timed or not, include those on the perfect crystal, and the semilocal search for the defect's structures."]}}